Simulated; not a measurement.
{"title": "HBr turning OH into H₂O, on hydroxylated hexagonal La₂O₃(0001), with 10.0 OH per nm²", "sort": "an anion's removal by an acid", "process": "chemical etching, by neutral molecules or atoms in a vacuum, with no ions, light or solvent", "equation": "*La + *OH + HBr(g) → *La–Br + H₂O(g)", "notation": "A star marks an atom that is bound to the rest of the solid, a dot a dangling bond, and (g) one molecule or atom in the gas.", "surface": "hydroxylated hexagonal La₂O₃(0001), with 10.0 OH per nm².", "molecules": ["HBr, hydrogen bromide"], "series": [{"series": "A molecule parts over two of the surface's atoms (the proton's relay: none; the surface: hydroxylated hexagonal La₂O₃(0001), with 10.0 OH per nm²; the atoms to which its halves are drawn: La and OH)", "what_changes": "the etchant", "here": "HBr"}, {"series": "A molecule parts over two of the surface's atoms (the etchant: HBr; the proton's relay: none; the atoms to which its halves are drawn: a cation and OH)", "what_changes": "the surface and its site", "here": "hydroxylated hexagonal La₂O₃(0001), with 10.0 OH per nm²; La and OH"}], "method": {"slab": "The slab was cut from the bulk crystal, with 2 layers of five planes, of which the lowest is held. Water was split on it, at places that were sought with the learned potential PET-MAD and ranked in r²SCAN+rVV10. Its top layer is an oxyhydroxide, with one OH in twelve buried. Its back is bare and relaxed. For this record DFT relaxed all but the 45 held atoms of the slab's 108 (La₃₆H₁₂O₆₀), in a periodic cell of 11.79 by 11.79 Å at 120° (1.20 nm²) that is 27.5 Å high.", "dft": "Plane-wave PAW DFT, with a cutoff of 540 eV (around which the plane waves fade out), the Γ point alone, Gaussian smearing of 0.01 eV and a dipole correction. Each gas is one molecule in a box, at the same cutoff. Structures were converged on r²SCAN+rVV10's own forces, to 0.03 eV/Å unless a doubt says otherwise, by our optimiser, in which a learned potential only chooses the next point. Each energy is then a single point with a search for lower electronic states, magnetic ones included. The values in HSE06-D3(BJ), rev-vdW-DF2, RPBE and ωB97M-V are such single points on r²SCAN+rVV10's structures, and not those methods' own minima or saddles. RPBE has no dispersion term, so can put a state that dispersion binds, as it does a large adsorbed molecule, far too high.", "search": "Paths were searched with the potential PET-MAD (PET-MAD-S 1.6, learned from r²SCAN without spin), with D3(BJ) added. From 16 choices of reacting atoms it relaxed 158 poses with the bonds half made, tried to climb from 26 of them to saddles, and drove the bonds from 16 other starts, and found 16 paths, repeats included. 4 of the lowest paths were then tried in DFT. The record gives one that runs downhill from the gas if there is one, and otherwise the lowest, preferring those without side reactions. Each saddle has a negative curvature in DFT, and was followed down on both sides. A lower path, or another reaction altogether, may exist. Any barrier between the gas and the path's start wasn't searched for in DFT. Beside those counts, a second search from 40 new starts, with another learned potential, offered DFT two further paths. The lowest product was also sought by a second search, from new starts.", "zero_point_terms": "They are harmonic, from the vibrations of 6 atoms at and around the reacting bonds, with all the others held.", "warnings": "The optimiser's points go through the program's interface for dynamics, which can warn of a trajectory's energy whenever the search jumps to an unrelated structure. A real change of electronic state at a given structure shows against its single point, and is then listed as a doubt."}, "known_errors": ["This sort of step hasn't been checked against measurements. Where 17 saddles from the same search were set against experiments, mostly for small molecules on silicon and metals, r²SCAN+rVV10's energy from the gas was off by 0.38 eV on average (70% of their mean size), and too low in 16.", "In a random 44 steps with a whole barrier, a harder search from another seed moved that by a mean 0.04 eV (3%), and lowered no highest saddle by over 0.05 eV, but in two it found only a barrier 0.3 or 0.5 eV (5 or 48%) higher. Of eight with a partial or stray path, it lowered one by 1.05 eV (75% of those barriers' mean). Of 11 with no barrier, it gave a saddle in one. ", "Energies are electronic ones, extrapolated to no smearing, with no zero-point, thermal or entropy terms and no spin–orbit coupling. They hold for this slab and coverage, and the slab's size wasn't varied for this case."], "doubts": ["The ending has many forms. This is the lowest that a search found in this cell, and an adsorbate may bring about a lower one.", "Some of these results are doubtful; see the notes after them."], "reacting_bonds": {"mechanism_searched": "The molecule's Br goes to La. Its H goes to OH, which leaves as H₂O.", "site_and_mechanism": "over two bonded atoms", "bonds_to_form": ["La78–Br109", "O93–H110"], "bonds_to_break": ["Br109–H110"], "bonds_free_to_break_or_stay": ["O93–La74", "O93–La78"]}, "outcome": "One saddle was found on the path. The step's largest rise is from the path's start to the products apart.", "values": [{"quantity": "barrier, for a later part of the step", "definition": "The energy of the saddle less that of the path's start.", "eV": {"r²SCAN+rVV10": 0.76, "HSE06-D3(BJ)": 0.69, "rev-vdW-DF2": 0.7, "RPBE": 0.45, "ωB97M-V": 0.79}, "agreement": "The slab's 4 methods with dispersion span 0.10 eV, or 13% of r²SCAN+rVV10's value.", "zero_point_term_to_add_eV": {"r²SCAN+rVV10": 0.0}}, {"quantity": "saddle's energy from the gas, for a later part of the step", "definition": "The energy of the saddle less that of the reactants apart. It's negative where the saddle lies below the gas's level.", "eV": {"r²SCAN+rVV10": -1.51, "HSE06-D3(BJ)": -1.75, "rev-vdW-DF2": -1.37, "RPBE": -1.13, "ωB97M-V": -1.41}, "agreement": "The slab's 4 methods with dispersion agree on the sign, and span 0.38 eV, or 25% of r²SCAN+rVV10's value. RPBE, without dispersion, has the same sign as r²SCAN+rVV10.", "zero_point_term_to_add_eV": {"r²SCAN+rVV10": 0.17}}, {"quantity": "reverse barrier, for a part of the step", "definition": "The energy of the saddle less that of the path's end.", "eV": {"r²SCAN+rVV10": 0.16, "HSE06-D3(BJ)": 0.12, "rev-vdW-DF2": 0.12, "RPBE": -0.02, "ωB97M-V": 0.21}, "agreement": "The slab's 4 methods with dispersion span 0.09 eV, or 56% of r²SCAN+rVV10's value.", "zero_point_term_to_add_eV": {"r²SCAN+rVV10": 0.0}}, {"quantity": "largest rise", "definition": "Each method's own largest rise from one state to a later one, between the reactants and the products, among the states that it calculated. In r²SCAN+rVV10 it's from the path's start to the products apart. In r²SCAN+rVV10 its surface after the step lies 0.22 eV above the lowest product found, so a better way to the gas may need up to that much less.", "eV": {"r²SCAN+rVV10": 0.96, "HSE06-D3(BJ)": 0.93, "rev-vdW-DF2": 0.89, "RPBE": 0.5, "ωB97M-V": 0.86}, "agreement": "The slab's 4 methods with dispersion span 0.10 eV, or 10% of r²SCAN+rVV10's value.", "zero_point_term_to_add_eV": {"r²SCAN+rVV10": -0.09}}, {"quantity": "reaction energy", "definition": "The energy of the products apart less that of the reactants apart. It's negative where the step releases energy. The surface after was relaxed from this path's end, and may not be in its lowest form.", "eV": {"r²SCAN+rVV10": -1.3, "HSE06-D3(BJ)": -1.51, "rev-vdW-DF2": -1.18, "RPBE": -1.08, "ωB97M-V": -1.34}, "agreement": "The slab's 4 methods with dispersion agree on the sign, and span 0.33 eV, or 25% of r²SCAN+rVV10's value. RPBE, without dispersion, has the same sign as r²SCAN+rVV10.", "zero_point_term_to_add_eV": {"r²SCAN+rVV10": 0.07}}, {"quantity": "reaction energy to the lowest product found", "definition": "The same equation's energy, to the lowest product of a separate search over sites and conformers, which a learned potential proposed and DFT relaxed. No path to that product was calculated. This case's series take this value. Its route or site: over two bonded atoms. In it La74 is bonded to O64, O84, O93, O68, O100, O86, O72 and Br109; La76 is bonded to O85, O64, O82, O91, O102 and Br109; La80 is bonded to O85, O84, O101, O71, O92, O89, O69 and Br109; Br109 is bonded to La76, La74 and La80.", "eV": {"r²SCAN+rVV10": -1.53, "HSE06-D3(BJ)": -1.74, "rev-vdW-DF2": -1.34, "RPBE": -1.07, "ωB97M-V": -1.58}, "agreement": "The slab's 4 methods with dispersion agree on the sign, and span 0.40 eV, or 26% of r²SCAN+rVV10's value. RPBE, without dispersion, has the same sign as r²SCAN+rVV10."}, {"quantity": "reaction energy before anything leaves", "definition": "The energy of the path's end less that of the reactants apart.", "eV": {"r²SCAN+rVV10": -1.67, "HSE06-D3(BJ)": -1.87, "rev-vdW-DF2": -1.49, "RPBE": -1.11, "ωB97M-V": -1.62}, "agreement": "The slab's 4 methods with dispersion agree on the sign, and span 0.38 eV, or 23% of r²SCAN+rVV10's value. RPBE, without dispersion, has the same sign as r²SCAN+rVV10.", "zero_point_term_to_add_eV": {"r²SCAN+rVV10": 0.17}}, {"quantity": "desorption energy of what leaves", "definition": "The energy of the products apart less that of the path's end. It includes the surface's relaxation afterwards, and no barrier to it was searched for. In r²SCAN+rVV10 its surface after the step lies 0.22 eV above the lowest product found, so a better way to the gas may need up to that much less.", "eV": {"r²SCAN+rVV10": 0.36, "HSE06-D3(BJ)": 0.36, "rev-vdW-DF2": 0.31, "RPBE": 0.03, "ωB97M-V": 0.28}, "agreement": "The slab's 4 methods with dispersion agree on the sign, and span 0.08 eV, or 22% of r²SCAN+rVV10's value.", "zero_point_term_to_add_eV": {"r²SCAN+rVV10": -0.1}}], "rate_constants": {"about": "log₁₀ of rates in s⁻¹ over one saddle at one site, by harmonic transition-state theory. Each takes its method's energies, and r²SCAN+rVV10's quantum vibrations of the atoms that the zero-point terms cover, with those under 50 cm⁻¹ raised to that. The spread is that of the methods with dispersion. It isn't the whole error, since tunnelling, other paths, anharmonic motion and the other atoms' entropy are left out. None is given where a barrier is too low for the theory, or from a molecule that the method binds by under 3kT. They haven't been checked against measurements, and aren't rates of growth or etching.", "tables": [{"of": "From the path's start over the saddle. The molecule can desorb instead, so this doesn't rank gases by how readily they react. That saddle is only a later part's, and an earlier one may lie higher. The products lie above this saddle, so the whole step can be far slower.", "rates": [{"celsius": 25, "log10_per_second": {"r²SCAN+rVV10": -0.3, "HSE06-D3(BJ)": 0.8, "rev-vdW-DF2": 0.7, "RPBE": 4.9, "ωB97M-V": -0.9}, "spread_in_decades": 1.7}, {"celsius": 250, "log10_per_second": {"r²SCAN+rVV10": 5.4, "HSE06-D3(BJ)": 6.0, "rev-vdW-DF2": 6.0, "RPBE": 8.4, "ωB97M-V": 5.1}, "spread_in_decades": 0.9}, {"celsius": 600, "log10_per_second": {"r²SCAN+rVV10": 8.5, "HSE06-D3(BJ)": 8.9, "rev-vdW-DF2": 8.8, "RPBE": 10.3, "ωB97M-V": 8.3}, "spread_in_decades": 0.6}]}, {"of": "Backwards from the path's end over the saddle. The molecule can desorb instead, so this doesn't rank gases by how readily they react. That saddle is only a later part's, and an earlier one may lie higher.", "rates": [{"celsius": 25, "log10_per_second": {"r²SCAN+rVV10": 9.4, "HSE06-D3(BJ)": 10.0, "rev-vdW-DF2": 10.1, "RPBE": null, "ωB97M-V": 8.5}, "spread_in_decades": 1.6}, {"celsius": 250, "log10_per_second": {"r²SCAN+rVV10": 10.6, "HSE06-D3(BJ)": 10.9, "rev-vdW-DF2": 10.9, "RPBE": null, "ωB97M-V": 10.1}, "spread_in_decades": 0.8}, {"celsius": 600, "log10_per_second": {"r²SCAN+rVV10": 11.2, "HSE06-D3(BJ)": 11.4, "rev-vdW-DF2": null, "RPBE": null, "ωB97M-V": null}}]}]}, "notes": ["In the potential, 14 of the 16 paths that were found reached the product with no saddle.", "The first search's path had its top at -1.51 eV from the reactants apart in r²SCAN+rVV10, and a saddle at which none of the step's bonds was clearly changing. So the search was repeated from another seed. That gave a path whose saddles and end reach -1.48 eV, and whose reaction energy, with any further reactions, is -1.30 eV. It was less sound or not clearly better, so this record gives the first. The first's reaction energy, with any further reactions, is -1.30 eV."], "states": {"about": "All of these are r²SCAN+rVV10's, unless a key names another method. An atom's number is its place in the cell, and a bonded neighbour is any atom within about 1.3 times the sum of the covalent radii, which at a saddle can be a mere contact. Energies count from the surface before the step, with any arriving gas far away. An imaginary wavenumber is from DFT's curvature along a direction that the optimiser's model gave, so its size is a lower limit. Stiff vibrations are the harmonic ones above 1300 cm⁻¹, of the atoms around the reacting bonds alone. A slab's gap and edges are those of the whole thin slab at its k-points, surface states and underside included, so they aren't the material's own. Where a molecule has no bound empty level, its LUMO is a state of its box. The dipole is the whole cell's, and is positive where its positive end is on top.", "in_order": [{"state": "the surface before the step", "is": "a minimum", "lengths_Å": {"O93–La74": 2.48, "O93–La78": 2.57}, "stiff_vibrations_per_cm": [3709], "bonded_neighbours_Å": {"La74": "8 O at 2.35 to 2.89", "La78": "8 O at 2.44 to 2.71", "O93": "H96 0.97, La74 2.48, La78 2.57"}, "bader_charges_e": {"La74": 2.16, "La78": 2.17, "O93": -1.32}, "gap_eV": {"r²SCAN+rVV10": 3.76, "HSE06-D3(BJ)": 4.39}, "band_edges_from_the_vacuum_eV": {"r²SCAN+rVV10": {"highest_filled": -4.61, "lowest_empty": -0.85}, "HSE06-D3(BJ)": {"highest_filled": -5.22, "lowest_empty": -0.83}}, "dipole_e_Å": 0.69}, {"state": "the arriving gas", "is": "a molecule of HBr", "lengths_Å": {"Br109–H110": 1.42}, "stiff_vibrations_per_cm": [2637], "bonded_neighbours_Å": {"Br109": "H110 1.42", "H110": "Br109 1.42"}, "bader_charges_e": {"Br109": -0.13, "H110": 0.13}, "homo_lumo_gap_eV": {"r²SCAN+rVV10": 6.8, "HSE06-D3(BJ)": 7.31}}, {"state": "the path's start", "is": "a minimum", "energy_eV": -2.27, "lengths_Å": {"La78–Br109": 5.05, "O93–H110": 0.98, "Br109–H110": 2.26, "O93–La74": 2.59, "O93–La78": 2.82}, "stiff_vibrations_per_cm": [1566, 2776, 3387], "bonded_neighbours_Å": {"La74": "8 O at 2.31 to 2.89", "La78": "8 O at 2.41 to 2.82", "O93": "H110 0.98, H96 1.02, La74 2.59, La78 2.82", "Br109": "La81 3.31", "H110": "O93 0.98"}, "bader_charges_e": {"La74": 2.17, "La78": 2.17, "O93": -1.31, "Br109": -0.77, "H110": 0.6, "sum over the atoms from the gas": -0.16}, "gap_eV": {"r²SCAN+rVV10": 4.04, "HSE06-D3(BJ)": 4.74}, "dipole_e_Å": 0.1, "other_bonds_since_the_reactants": "La81–Br109 formed"}, {"state": "the saddle", "is": "a saddle", "energy_eV": -1.51, "lengths_Å": {"La78–Br109": 4.21, "O93–H110": 0.97, "Br109–H110": 2.59, "O93–La74": 4.11, "O93–La78": 4.71}, "angles_deg": {"H110–Br109–La78": 85, "O93–La78–Br109": 44, "Br109–H110–O93": 142, "La74–O93–H110": 84, "La78–O93–H110": 88}, "imaginary_wavenumber_per_cm": 30, "stiff_vibrations_per_cm": [1665, 3359, 3753], "bonded_neighbours_Å": {"La74": "O64 2.28, O84 2.35, O68 2.58, O100 2.60, O86 2.61, O88 2.63, O72 2.95", "La78": "O84 2.44, O90 2.45, O87 2.46, O101 2.47, O66 2.50, O69 2.55, O72 2.57", "O93": "H110 0.97, H96 0.98", "Br109": "La81 3.31", "H110": "O93 0.97"}, "bader_charges_e": {"La74": 2.14, "La78": 2.15, "O93": -1.24, "Br109": -0.78, "H110": 0.58}, "gap_eV": {"r²SCAN+rVV10": 4.09, "HSE06-D3(BJ)": 4.85}, "dipole_e_Å": -0.11, "other_bonds_since_the_reactants": "La81–Br109 formed"}, {"state": "the path's end", "is": "a minimum", "energy_eV": -1.67, "lengths_Å": {"La78–Br109": 3.38, "O93–H110": 0.96, "Br109–H110": 2.87, "O93–La74": 4.65, "O93–La78": 4.83}, "stiff_vibrations_per_cm": [1664, 3268, 3831], "bonded_neighbours_Å": {"La74": "O64 2.30, O84 2.35, O100 2.61, O68 2.61, O88 2.64, O86 2.74, O72 2.90, Br109 3.25", "La78": "O84 2.42, O87 2.45, O90 2.47, O101 2.49, O66 2.51, O69 2.65, O72 2.65, Br109 3.38", "O93": "H110 0.96, H96 0.99", "Br109": "La74 3.25, La78 3.38, La81 3.52", "H110": "O93 0.96"}, "bader_charges_e": {"La74": 2.13, "La78": 2.16, "O93": -1.23, "Br109": -0.77, "H110": 0.57}, "gap_eV": {"r²SCAN+rVV10": 4.03, "HSE06-D3(BJ)": 4.74}, "dipole_e_Å": 0.16, "other_bonds_since_the_reactants": "La74–Br109 and La81–Br109 formed"}, {"state": "the surface after the step", "is": "a minimum", "lengths_Å": {"La78–Br109": 3.35}, "bonded_neighbours_Å": {"La74": "O64 2.29, O84 2.34, O68 2.61, O100 2.65, O86 2.67, O88 2.75, O72 2.81, Br109 3.21", "La78": "O84 2.42, O87 2.47, O90 2.47, O66 2.50, O101 2.56, O69 2.59, O72 2.67, Br109 3.35", "Br109": "La74 3.21, La78 3.35"}, "bader_charges_e": {"La74": 2.12, "La78": 2.14, "Br109": -0.78}, "gap_eV": {"r²SCAN+rVV10": 3.99, "HSE06-D3(BJ)": 4.64}, "band_edges_from_the_vacuum_eV": {"r²SCAN+rVV10": {"highest_filled": -5.07, "lowest_empty": -1.09}, "HSE06-D3(BJ)": {"highest_filled": -5.68, "lowest_empty": -1.04}}, "dipole_e_Å": 0.37, "other_bonds_since_the_reactants": "La74–Br109 formed"}, {"state": "the leaving gas", "is": "a molecule of H₂O", "lengths_Å": {"O93–H110": 0.96}, "stiff_vibrations_per_cm": [1643, 3810, 3913], "bonded_neighbours_Å": {"O93": "H96 0.96, H110 0.96", "H110": "O93 0.96"}, "bader_charges_e": {"O93": -1.13, "H110": 0.57}, "homo_lumo_gap_eV": {"r²SCAN+rVV10": 7.22, "HSE06-D3(BJ)": 7.97}}]}, "structures": {"about": "Positions in Å of the reacting groups and the atoms that hold them, with the vacuum along +z. The minima and saddles are r²SCAN+rVV10's. The slab is periodic in its plane, so two bonded atoms may be printed a cell apart.", "the path's start": "La74 2.10 7.97 15.89; La78 -0.02 11.03 15.67; La81 3.80 11.65 15.89; O93 1.33 9.64 17.72; H96 0.35 9.62 17.98; Br109 3.61 11.34 19.18; H110 1.87 10.15 18.35", "the saddle": "La74 2.10 7.93 15.93; La78 -0.04 11.05 15.61; La81 3.76 11.65 15.89; O93 0.22 8.47 19.54; H96 -0.20 9.03 18.84; Br109 2.62 10.78 18.87; H110 1.01 8.96 19.77", "the path's end": "La74 2.10 7.97 15.93; La78 -0.04 11.03 15.76; La81 3.75 11.66 15.88; O93 -0.71 8.21 19.63; H96 -0.86 8.87 18.90; Br109 1.86 10.08 18.39; H110 0.08 8.55 20.05"}, "notes_on_the_results": {"doubts": ["At the path's start Br109–H110 parted already. No saddle was located for that, and one may lie higher.", "Another proposed path, which might be lower, came to nothing in DFT. It reacted in another way first.", "At the saddle none of the step's own bonds is clearly forming or breaking: each is either well beyond a bond's length or little changed by the unstable mode, in which Br109 moves most. So it's either a very loose saddle or that of another motion on the way, such as a group's turning. Values that rest on it are this path's, and a better path may lie lower."]}, "run_times": ["search for the step's paths with the learned potential PET-MAD and D3(BJ), 2 runs (110 atoms): 2,283 to 3,129 s each on 16 vCPUs (AMD EPYC).", "starts for a second search with the learned potential PET-MAD and D3(BJ), 2 runs (110 atoms): 264 to 337 s each on 8 vCPUs (AMD EPYC).", "searches for saddles and their ends with a learned potential, and not DFT, 2 runs (110 atoms): 24 to 27 s each on one shared H100.", "single points on a second search's paths with the learned potential PET-MAD and D3(BJ), 2 runs (110 atoms): 186 to 217 s each on 4 vCPUs (AMD EPYC).", "r²SCAN+rVV10 relaxation, with the learned potential PET-MAD choosing the steps, 9 runs (107 to 108 atoms): 49 to 122 s each on 16 vCPUs (AMD EPYC, AMD EPYC 9755, Intel Xeon).", "r²SCAN+rVV10 single point, with a search for lower electronic states, 14 runs (107 to 110 atoms): 72 to 208 s each on 16 vCPUs (AMD EPYC, AMD EPYC 9755, Intel Xeon, Intel Xeon 6975P-C).", "r²SCAN+rVV10 relaxation of a molecule in the DFT code, with the learned potential PET-MAD choosing the steps, 3 runs (2 to 3 atoms): 13 to 33 s each on 8 vCPUs (AMD EPYC, AMD EPYC 9755, Intel Xeon).", "r²SCAN+rVV10 single point of a molecule in the DFT code, with a search for lower electronic states, 3 runs (2 to 3 atoms): 16 to 37 s each on 8 vCPUs (AMD EPYC, AMD EPYC 9755, Intel Xeon).", "r²SCAN+rVV10 search for saddles and their ends in the DFT code, with the learned potential PET-MAD choosing the steps, 4 runs (110 atoms): 659 to 6,427 s each on 16 vCPUs (AMD EPYC 9755, Intel Xeon).", "search for the lowest product with the learned potential PET-MAD and D3(BJ) (110 atoms): 460 s on 16 vCPUs (AMD EPYC).", "first guesses at the step's saddles with the learned potential PET-MAD and D3(BJ) (110 atoms): 313 s on 16 vCPUs (AMD EPYC).", "relaxations with a learned potential, and not DFT (107 atoms): 25 s on one shared H100.", "checks of the proposed structures with the learned potential PET-MAD and D3(BJ) (110 atoms): 32 s on 8 vCPUs (AMD EPYC).", "relaxations with the learned potential PET-MAD and D3(BJ) (107 atoms): 101 s on 8 vCPUs (AMD EPYC).", "rev-vdW-DF2 single point, with a search for lower electronic states, 2 runs (107 to 108 atoms): 58 to 106 s each on 16 vCPUs (AMD EPYC 9755, Intel Xeon).", "RPBE single point, with a search for lower electronic states, 2 runs (107 to 108 atoms): 63 to 144 s each on 16 vCPUs (Intel Xeon).", "HSE06-D3(BJ) single point, with a search for lower electronic states, 2 runs (107 to 108 atoms): 201 to 662 s each on 16 vCPUs (AMD EPYC, Intel Xeon).", "ωB97M-V single point, with a search for lower electronic states, 2 runs (107 to 108 atoms): 779 to 1,924 s each on 16 vCPUs (AMD EPYC, Intel Xeon).", "rev-vdW-DF2 single point of a molecule in the DFT code, with a search for lower electronic states, 3 runs (2 to 3 atoms): 11 to 22 s each on 8 vCPUs (AMD EPYC, AMD EPYC 9755, Intel Xeon).", "RPBE single point of a molecule in the DFT code, with a search for lower electronic states, 3 runs (2 to 3 atoms): 6 to 11 s each on 8 vCPUs (AMD EPYC, AMD EPYC 9755, Intel Xeon).", "HSE06-D3(BJ) single point of a molecule in the DFT code, with a search for lower electronic states, 3 runs (2 to 3 atoms): 13 to 18 s each on 8 vCPUs (AMD EPYC, AMD EPYC 9755, Intel Xeon).", "ωB97M-V single point of a molecule in the DFT code, with a search for lower electronic states, 3 runs (2 to 3 atoms): 33 to 64 s each on 8 vCPUs (AMD EPYC, AMD EPYC 9755, Intel Xeon).", "rev-vdW-DF2 single points on 4 structures in the DFT code, with a search for lower electronic states (110 atoms): 410 s on 16 vCPUs (Intel Xeon).", "RPBE single points on 4 structures in the DFT code, with a search for lower electronic states (110 atoms): 210 s on 16 vCPUs (AMD EPYC).", "HSE06-D3(BJ) single points on 4 structures in the DFT code, with a search for lower electronic states (110 atoms): 2,118 s on 16 vCPUs (Intel Xeon).", "ωB97M-V single points on 4 structures in the DFT code, with a search for lower electronic states (110 atoms): 3,762 s on 16 vCPUs (AMD EPYC).", "r²SCAN+rVV10 force constants by finite differences in the DFT code, 7 runs (107 to 110 atoms): 215 to 763 s each on 16 vCPUs (AMD EPYC, AMD EPYC 9755, Intel Xeon, Intel Xeon 6975P-C).", "r²SCAN+rVV10 force constants by finite differences in the DFT code, 3 runs (2 to 3 atoms): 20 to 85 s each on 8 vCPUs (AMD EPYC, AMD EPYC 9755).", "rev-vdW-DF2 single points on 2 structures in the DFT code, with a search for lower electronic states (110 atoms): 192 s on 16 vCPUs (Intel Xeon).", "RPBE single points on 2 structures in the DFT code, with a search for lower electronic states (110 atoms): 78 s on 16 vCPUs (AMD EPYC).", "HSE06-D3(BJ) single points on 2 structures in the DFT code, with a search for lower electronic states (110 atoms): 767 s on 16 vCPUs (Intel Xeon).", "ωB97M-V single points on 2 structures in the DFT code, with a search for lower electronic states (110 atoms): 4,762 s on 16 vCPUs (Intel Xeon)."]}